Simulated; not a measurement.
{"formula": "C4H6ON2S2", "space_group": "P-1", "property": "band gap under pressure", "method": {"name": "r²SCAN+rVV10, from cells of slightly less and more volume with the shape and atoms relaxed, at 0 K", "program": "dft", "known_error": "In our tests of r²SCAN on nine mostly stiff crystals without moments, the gap's dE/d ln V was on average 1.0 eV from the measured one and its dE/dP 7 meV per GPa, though a soft crystal's error per GPa can be many times that."}, "notes": ["Its molecules, chains or layers are only weakly bound to one another, so the modulus, and any slope per GPa, is rough.", "The remaining notes are on the crystal's structure and ground state.", "In a crystal of molecules, the gap in r²SCAN+rVV10 was typically 35 to 45% narrower than by G₀W₀ in our tests."], "caution": "Some of these results are doubtful; see the notes after them.", "structure": {"cell": {"a": 5.78, "b": 8.06, "c": 8.756, "alpha": 115.68, "beta": 92.79, "gamma": 110.54}, "sites": [["C", "2i", 0.0814, 0.4597, 0.2566], ["C", "2i", 0.1675, 0.3584, 0.7669], ["C", "2i", 0.2137, 0.199, 0.1993], ["C", "2i", 0.3985, 0.1605, 0.2911], ["H", "2i", 0.0172, 0.0989, 0.1802], ["H", "2i", 0.2475, 0.186, 0.0737], ["H", "2i", 0.3767, 0.6158, 1.0051], ["H", "2i", 0.3576, 0.1727, 0.4151], ["H", "2i", 0.3811, 0.0073, 0.2078], ["H", "2i", 0.4064, 0.7337, 0.6851], ["O", "2i", 0.2454, 0.4068, 0.3108], ["N", "2i", 0.095, 0.652, 0.8873], ["N", "2i", 0.2298, 0.546, 0.896], ["S", "2i", 0.0918, 0.7001, 0.3875], ["S", "2i", 0.3065, 0.2037, 0.7523]], "relaxed_in": "r²SCAN+rVV10", "starting_structure": "a measured one from the Crystallography Open Database"}, "values": {"gap_slope_with_pressure_meV_per_GPa": -59.7, "gap_slope_with_log_volume_eV": 0.63, "least_direct_gap_slope_with_log_volume_eV": 0.63, "hydrostatic_bulk_modulus_GPa": 10.6}, "ground_state": {"method": "r²SCAN+rVV10", "program": "dft", "energy_above_hull_meV_per_atom": 267, "band_gap_eV": 2.99, "magnetic_order": "none"}, "notes_on_the_results": {"notes": ["With 2% less and more volume (steps of 0.02 in ln V), and the shape and atoms relaxed, the pressure changes by +0.23 and −0.19 GPa, which is a bulk modulus of 10.6 GPa. Each 1% of volume changes a by 0.40%, b by 0.24% and c by 0.32%, and the angles too.", "The r²SCAN+rVV10 gap changes by −12 meV when squeezed and by +13 meV when stretched, so dE/d ln V is 0.63 eV and dE/dP is −59.7 meV per GPa.", "The gap stays direct, so the least direct gap has nearly the same slope.", "A slope of under 1 eV in the volume is within the method's error, so even its sign is unsure.", "The remaining notes are on the crystal's structure and ground state.", "Its volume ends 7% smaller than in the measured structure from which it began. The calculation leaves out thermal and zero-point expansion."]}, "run_times": {"this_property": ["r²SCAN+rVV10 relaxation in a fixed cell, 11 runs (30 atoms, 150 k-points): from 21 s (2 steps) to 88 s (9 steps) on 16 vCPUs (Intel Xeon), summing to 9.2 min.", "r²SCAN+rVV10 single point with band energies, 3 runs (30 atoms, 36 k-points, bands at 36 k-points): 10 to 13 s each on 16 vCPUs (Intel Xeon), summing to 33 s.", "Together these used 2.6 vCPU-hours."]}}